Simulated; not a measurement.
{"formula": "Ca2MgAl", "space_group": "P4/mmm", "property": "relaxed structure and formation energy", "method": {"name": "r²SCAN", "program": "dft", "known_error": "On alloys and other crystals with few anions or none in our tests, it missed measured formation enthalpies by 0.05 eV per atom and volumes by 1.5% on average. Its competing phases and elements may have used any of our builds. Put on one zero, their energies agreed within 0.13 meV per atom in nine of ten, but about one magnetic run in fifty ended in another state."}, "notes": ["A learned potential took the relaxation's first steps, and DFT finished it. No distortion of lower symmetry was looked for, except any that an order of spins or orbitals brings, so the crystal may be unstable against one.", "The hull is built from a list of measured and predicted phases of these elements, in the same method. Most of those were relaxed by a learned potential and then loosely by DFT, which in a few left the potential's cell as it was.", "The states at the Fermi level are averaged over about 0.1 eV.", "The formation energy is relative to fcc Ca, hcp Mg and fcc Al."], "structure": {"cell": {"a": 5.415, "c": 3.806}, "sites": [["Ca", "2e", 0, 0.5, 0.5], ["Mg", "1a", 0, 0, 0], ["Al", "1c", 0.5, 0.5, 0]], "relaxed_in": "r²SCAN", "before_relaxation": {"source": "a calculated one from the Alexandria database", "space_group": "Pmm2", "cell": {"a": 3.898, "b": 5.346, "c": 5.351}, "sites": [["Ca", "1a", 0, 0, 0], ["Ca", "1b", 0, 0.5, 0.49], ["Mg", "1c", 0.5, 0, 0.5056], ["Al", "1d", 0.5, 0.5, 0.9868]]}}, "values": {"formation_energy_eV_per_atom": -0.153, "energy_above_hull_meV_per_atom": 49, "cohesive_energy_eV_per_atom": 2.52, "band_gap_eV": 0.0, "states_at_fermi_level_per_eV_per_atom": 0.51, "unenhanced_sommerfeld_coefficient_mJ_per_K2_per_mol_of_atoms": 1.19, "density_g_per_cm3": 1.96, "volume_Å3_per_atom": 27.9, "magnetic_order": "none", "dimensions_of_bonding": 3, "is_polar": false, "nearest_neighbours_Å": {"Ca–Al": 3.31, "Ca–Mg": 3.31}, "neighbours": {"Ca": "4 Mg at 3.31 Å, 4 Al at 3.31 Å and 6 Ca (2 at 3.81 and 4 at 3.83 Å)", "Mg": "8 Ca at 3.31 Å [cube]", "Al": "8 Ca at 3.31 Å [cube]"}, "shortest_distances_of_other_pairs_Å": {"Mg–Mg": 3.81, "Al–Al": 3.81, "Mg–Al": 3.83}, "lowest_mixture_of_other_formulas": [{"formula": "CaMg2", "space_group": "P6_3/mmc", "share_of_atoms": 0.375, "formation_energy_eV_per_atom": -0.131, "structure_is_from": "the Materials Project"}, {"formula": "Ca8Al3", "space_group": "P-1", "share_of_atoms": 0.344, "formation_energy_eV_per_atom": -0.185, "structure_is_from": "the Materials Project"}, {"formula": "Ca4Al5", "space_group": "P6_3/mmc", "share_of_atoms": 0.281, "formation_energy_eV_per_atom": -0.315, "structure_is_by_analogy": true}], "energy_above_that_mixture_meV_per_atom": 49}, "notes_on_the_results": {"notes": ["The crystal's relaxation began in space group Pmm2 with 4 atoms in the primitive cell, and ended within 0.03 Å of the higher symmetry of space group P4/mmm.", "Another structure of this formula, one built by analogy with a form of Ca₂MgIn, in space group Fm-3m, lies 13 meV per atom below the crystal. That structure has a formation energy of −0.166 eV per atom and 27.9 Å³ per atom, and is listed with 4 atoms in its primitive cell. On its own mesh of k-points, that structure's gap is zero in r²SCAN.", "No lower state came from starting with parallel or opposed spins."]}, "run_times": {"relaxation_and_ground_state": ["The learned potential PET-MAD, first guess at the structure, which DFT may not use (4 atoms): 9 s on 4 vCPUs (AMD EPYC).", "r²SCAN single point, 11 runs: from 7 s (4 atoms, 280 k-points, light settings) to 24 s (8 atoms, 192 k-points, spin-polarised, light settings) on 4 vCPUs (Intel Xeon), summing to 2.4 min.", "r²SCAN relaxation (4 atoms, 350 k-points, 8 steps): 26 s on 4 vCPUs (Intel Xeon).", "r²SCAN relaxation (4 atoms, 1,872 k-points, 6 steps): 10 s on 16 vCPUs (AMD EPYC).", "r²SCAN single point with band energies (4 atoms, 400 k-points, bands at 330 k-points): 22 s on 4 vCPUs (Intel Xeon).", "Together these used 16 vCPU-minutes."]}}